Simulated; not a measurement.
{"series": "Li through openings in monolayer 1H-MoS₂", "what_changes": "the opening", "about": "These values are gathered from the members' own records, and the series may have further members that aren't given here. A pair of members is compared in the methods that have both. The methods disagree on it if two put it in opposite orders, each by more than any stated margin, and it's otherwise too close to tell if one is within that margin. Signs are counted likewise. A percentage is null where the mean size is within the margin. Agreement between methods doesn't show that they're right.", "quantities": [{"quantity": "the barrier for one neutral atom to pass through, from where it lands on the upper face (0 where it falls into the opening; a low one can hide a deep trap, as it leaves out the energy to get away), in eV", "methods_and_checks": ["Plane-wave PAW DFT in our DFT code, on a neutral, free-standing sheet. r²SCAN+rVV10 (in TaS₂ and NbS₂, rev-vdW-DF2) relaxed the minima and paths, which the learned potential PET-MAD-S 1.6 proposed, and the other functionals are single points at its structures. The barriers are unchecked, as we found no measured one for a metal's passage through a known opening. Against related measurements, mostly on supported sheets or bulk crystals, r²SCAN+rVV10 missed two of our marks. Taking a top under the free atom's energy plus 0.3 eV as passable, it gave 4 of 5 reported outcomes (3 of them inferred with DFT's help), but not the only one that was blocked, Au at bilayer silica. For K on graphene it gave a binding 46% (0.46 eV) stronger, and a height just over 7% lower, than those on graphite, against marks of 25% and 7%. It met our marks on 6 bond lengths in graphene's holes (1.2% off on average; 4 are EXAFS fits of N-doped carbon powders) and on adatoms' sites and magnetism (5 of 6 right, but not Co's site). The search can miss a lower path or minimum. A second one, with other random starts and twice the effort, moved 5 of 58 random cases' barriers by over 0.1 eV: one down by 0.4 eV (53%), and four up by 8 to 14%. Another learned potential led DFT to a barrier over 0.1 eV lower in 2 of 27 (by 4 to 5%), and to such a deeper minimum in 1 of 28 (by 7% of its binding). Cells about twice as large moved 10 barriers by 0.05 eV on average (1.5% of their mean, but 45% of the smallest), and their binding energies by up to 7%, though the cases that depend most on the k-mesh weren't among them. In 4 cases VASP, on the same structures, differed by up to 0.02 eV in the barrier (at most 8%) and up to 0.13 eV in the binding energy (29% of that one)."], "members": [{"member": "Nb in place of one Mo", "r²SCAN+rVV10": 5.54, "HSE06+rVV10": 5.33, "rev-vdW-DF2": 5.58, "RPBE": 5.56}, {"member": "O in place of both S atoms of one column", "note": "In r²SCAN+rVV10 the cell's moment is 1 μB at the upper landing and 3 at the top, so the barrier assumes that the spin changes freely on the way.", "r²SCAN+rVV10": 5.42, "HSE06+rVV10": 5.12, "rev-vdW-DF2": 5.54, "RPBE": 5.41}, {"member": "O in place of one S of the upper face", "r²SCAN+rVV10": 4.99, "HSE06+rVV10": 4.69, "rev-vdW-DF2": 5.12, "RPBE": 4.99}, {"member": "Re in place of one Mo", "r²SCAN+rVV10": 3.28, "rev-vdW-DF2": 3.39, "RPBE": 3.35}, {"member": "a 21.8° tilt boundary of pentagons and heptagons, with Mo–Mo bonds", "r²SCAN+rVV10": 2.1, "HSE06+rVV10": 2.05, "rev-vdW-DF2": 1.89, "RPBE": 1.94}, {"member": "a 21.8° tilt boundary of pentagons and heptagons, with S–S bonds", "r²SCAN+rVV10": 1.15, "HSE06+rVV10": 1.18, "rev-vdW-DF2": 0.9, "RPBE": 0.95}, {"member": "no defect", "r²SCAN+rVV10": 4.26, "HSE06+rVV10": 3.94, "rev-vdW-DF2": 4.39, "RPBE": 4.32}, {"member": "one Mo vacancy", "note": "A trap lies on the path, out of which the atom has to climb about 0.7 eV in r²SCAN+rVV10, more than the barrier from above. A negative barrier means that those single points put the top's structure under the landing's, so that they show no barrier at that structure. In r²SCAN+rVV10 the opening holds the atom 2.6 eV more tightly than the perfect sheet does, so getting away costs more than passing.", "r²SCAN+rVV10": 0.01, "HSE06+rVV10": -0.04, "rev-vdW-DF2": 0.01, "RPBE": 0.0}, {"member": "one S vacancy in the upper face", "note": "In r²SCAN+rVV10 the cell's moment is 1 μB at the upper landing and 3 at the top, so the barrier assumes that the spin changes freely on the way.", "r²SCAN+rVV10": 4.92, "HSE06+rVV10": 4.69, "rev-vdW-DF2": 5.05, "RPBE": 5.06}, {"member": "two S vacancies, one in each face and as close as they can be", "note": "The path crosses the sheet about 3.5 Å from the defect's middle, and so beside the opening.", "r²SCAN+rVV10": 4.64, "HSE06+rVV10": 4.6, "rev-vdW-DF2": 4.48, "RPBE": 4.55}, {"member": "two neighbouring S vacancies in the upper face", "r²SCAN+rVV10": 4.61, "HSE06+rVV10": 4.69, "rev-vdW-DF2": 4.56, "RPBE": 4.49}, {"member": "a vacancy of one Mo and three of its S neighbours (cut from the upper face)", "note": "In r²SCAN+rVV10 the opening holds the atom 0.9 eV more tightly than the perfect sheet does, so getting away costs more than passing.", "r²SCAN+rVV10": 0.27, "HSE06+rVV10": 0.23, "rev-vdW-DF2": 0.2, "RPBE": 0.16}, {"member": "two neighbouring empty S columns", "r²SCAN+rVV10": 2.47, "HSE06+rVV10": 2.19, "rev-vdW-DF2": 2.52, "RPBE": 2.48}, {"member": "three empty S columns about one ring", "r²SCAN+rVV10": 2.71, "HSE06+rVV10": 2.49, "rev-vdW-DF2": 2.61, "RPBE": 2.73}, {"member": "a vacancy of one Mo and all its six S neighbours", "note": "A negative barrier means that those single points put the top's structure under the landing's, so that they show no barrier at that structure. In r²SCAN+rVV10 the opening holds the atom 1.5 eV more tightly than the perfect sheet does, so getting away costs more than passing. ", "r²SCAN+rVV10": 0.06, "HSE06+rVV10": -0.07, "rev-vdW-DF2": 0.06, "RPBE": 0.06}]}, {"quantity": "the atom's binding energy in the deepest minimum that was found at the opening with the sheet's atoms in their places, from the free atom (positive where it binds), in eV", "methods_and_checks": ["Plane-wave PAW DFT in our DFT code, on a neutral, free-standing sheet. r²SCAN+rVV10 (in TaS₂ and NbS₂, rev-vdW-DF2) relaxed the minima and paths, which the learned potential PET-MAD-S 1.6 proposed, and the other functionals are single points at its structures. The barriers are unchecked, as we found no measured one for a metal's passage through a known opening. Against related measurements, mostly on supported sheets or bulk crystals, r²SCAN+rVV10 missed two of our marks. Taking a top under the free atom's energy plus 0.3 eV as passable, it gave 4 of 5 reported outcomes (3 of them inferred with DFT's help), but not the only one that was blocked, Au at bilayer silica. For K on graphene it gave a binding 46% (0.46 eV) stronger, and a height just over 7% lower, than those on graphite, against marks of 25% and 7%. It met our marks on 6 bond lengths in graphene's holes (1.2% off on average; 4 are EXAFS fits of N-doped carbon powders) and on adatoms' sites and magnetism (5 of 6 right, but not Co's site). The search can miss a lower path or minimum. A second one, with other random starts and twice the effort, moved 5 of 58 random cases' barriers by over 0.1 eV: one down by 0.4 eV (53%), and four up by 8 to 14%. Another learned potential led DFT to a barrier over 0.1 eV lower in 2 of 27 (by 4 to 5%), and to such a deeper minimum in 1 of 28 (by 7% of its binding). Cells about twice as large moved 10 barriers by 0.05 eV on average (1.5% of their mean, but 45% of the smallest), and their binding energies by up to 7%, though the cases that depend most on the k-mesh weren't among them. In 4 cases VASP, on the same structures, differed by up to 0.02 eV in the barrier (at most 8%) and up to 0.13 eV in the binding energy (29% of that one)."], "members": [{"member": "Nb in place of one Mo", "r²SCAN+rVV10": 3.8, "HSE06+rVV10": 3.93, "rev-vdW-DF2": 3.64, "RPBE": 3.38}, {"member": "O in place of both S atoms of one column", "r²SCAN+rVV10": 2.37, "HSE06+rVV10": 2.41, "rev-vdW-DF2": 2.18, "RPBE": 1.82}, {"member": "O in place of one S of the upper face", "r²SCAN+rVV10": 2.34, "HSE06+rVV10": 2.37, "rev-vdW-DF2": 2.15, "RPBE": 1.79}, {"member": "Re in place of one Mo", "r²SCAN+rVV10": 2.11, "HSE06+rVV10": 2.21, "rev-vdW-DF2": 2.01, "RPBE": 1.71}, {"member": "a 21.8° tilt boundary of pentagons and heptagons, with Mo–Mo bonds", "r²SCAN+rVV10": 3.31, "HSE06+rVV10": 3.44, "rev-vdW-DF2": 3.1, "RPBE": 2.85}, {"member": "a 21.8° tilt boundary of pentagons and heptagons, with S–S bonds", "r²SCAN+rVV10": 3.04, "HSE06+rVV10": 3.19, "rev-vdW-DF2": 2.78, "RPBE": 2.48}, {"member": "no defect", "r²SCAN+rVV10": 1.9, "HSE06+rVV10": 1.93, "rev-vdW-DF2": 1.72, "RPBE": 1.41}, {"member": "one Mo vacancy", "r²SCAN+rVV10": 4.5, "HSE06+rVV10": 4.78, "rev-vdW-DF2": 4.21, "RPBE": 3.97}, {"member": "one S vacancy in the upper face", "r²SCAN+rVV10": 2.76, "HSE06+rVV10": 2.89, "rev-vdW-DF2": 2.54, "RPBE": 2.3}, {"member": "two S vacancies, one in each face and as close as they can be", "note": "The path crosses the sheet about 3.5 Å from the defect's middle, and so beside the opening.", "r²SCAN+rVV10": 2.67, "HSE06+rVV10": 2.81, "rev-vdW-DF2": 2.46, "RPBE": 2.21}, {"member": "two neighbouring S vacancies in the upper face", "r²SCAN+rVV10": 2.8, "HSE06+rVV10": 2.9, "rev-vdW-DF2": 2.62, "RPBE": 2.38}, {"member": "a vacancy of one Mo and three of its S neighbours (cut from the upper face)", "r²SCAN+rVV10": 2.83, "HSE06+rVV10": 2.87, "rev-vdW-DF2": 2.68, "RPBE": 2.46}, {"member": "two neighbouring empty S columns", "r²SCAN+rVV10": 3.01, "HSE06+rVV10": 3.19, "rev-vdW-DF2": 2.79, "RPBE": 2.54}, {"member": "three empty S columns about one ring", "r²SCAN+rVV10": 3.21, "HSE06+rVV10": 3.14, "rev-vdW-DF2": 3.2, "RPBE": 2.92}, {"member": "a vacancy of one Mo and all its six S neighbours", "r²SCAN+rVV10": 3.42, "HSE06+rVV10": 3.41, "rev-vdW-DF2": 3.3, "RPBE": 3.08}], "agreement": {"margin": 0.1, "all methods": {"on_each_member's_sign": {"agree": 15, "disagree": 0}, "on_each_pair's_order": {"agree": 88, "disagree": 0, "too_close_to_tell": 17}}, "HSE06+rVV10 against r²SCAN+rVV10": {"on_each_member's_sign": {"agree": 15, "disagree": 0}, "on_each_pair's_order": {"agree": 93, "disagree": 0, "too_close_to_tell": 12}, "mean_difference": 0.0933, "mean_absolute_difference_as_percent_of_the_mean_size": 3.5, "mean_absolute_difference_in_changes_between_members_as_percent_of_their_mean_size": 12.8}, "rev-vdW-DF2 against r²SCAN+rVV10": {"on_each_member's_sign": {"agree": 15, "disagree": 0}, "on_each_pair's_order": {"agree": 96, "disagree": 0, "too_close_to_tell": 9}, "mean_difference": -0.179, "mean_absolute_difference_as_percent_of_the_mean_size": 6.1, "mean_absolute_difference_in_changes_between_members_as_percent_of_their_mean_size": 9.8}, "RPBE against r²SCAN+rVV10": {"on_each_member's_sign": {"agree": 15, "disagree": 0}, "on_each_pair's_order": {"agree": 94, "disagree": 0, "too_close_to_tell": 11}, "mean_difference": -0.451, "mean_absolute_difference_as_percent_of_the_mean_size": 15.4, "mean_absolute_difference_in_changes_between_members_as_percent_of_their_mean_size": 12.2}}}]}